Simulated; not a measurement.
{"formula": "C5H8N2S", "space_group": "Cmcm", "property": "relaxed structure and formation energy", "method": {"name": "r²SCAN+rVV10", "program": "dft", "known_error": "On molecular and organic crystals with hydrogen in our tests, none with a Hubbard U, it put 14 formation energies 0.1 eV per atom below their measured enthalpies, and made volumes 5% too small, on average. Its competing phases and elements may have used any of our builds. Put on one zero, their energies agreed within 0.13 meV per atom in nine of ten, but about one magnetic run in fifty ended in another state."}, "notes": ["The hull is built from a list of measured and predicted phases of these elements, in the same method. Most of those were relaxed by a learned potential and then loosely by DFT, which in a few left the potential's cell as it was.", "The formation energy leaves out zero-point energy, which matters with so much hydrogen.", "The cohesive energy is relative to free atoms, and not to free molecules.", "An organic compound can lie far above the hull and still keep, since its bonds change only over high barriers.", "The groups are judged by their atoms' distances, and leave out bonds to metals.", "A label such as C1 counts that element's sites, in the structure's order.", "The formation energy is relative to graphite, H₂ molecules, N₂ molecules and orthorhombic S₈.", "Our list of phases has no other structure of this formula, so none was compared.", "In a crystal of molecules, the gap in r²SCAN+rVV10 was typically 35 to 45% narrower than by G₀W₀ in our tests."], "values": {"formation_energy_eV_per_atom": -0.088, "energy_above_hull_meV_per_atom": 170, "cohesive_energy_eV_per_atom": 4.46, "band_gap_eV": 3.37, "gap_is_direct": true, "least_direct_gap_eV": 3.37, "density_g_per_cm3": 1.41, "volume_Å3_per_atom": 9.42, "magnetic_order": "none", "covalent_groups_of_non_metals_per_formula_unit": {"C5H8N2S": 1}, "dimensions_of_bonding": 0, "is_polar": false, "nearest_neighbours_Å": {"C–H": 1.08, "C–N": 1.36, "C–S": 1.68}, "neighbours": {"C1": "2 N at 1.36 Å (105° apart) and 1 S at 1.68 Å", "C2": "1 H at 1.08 Å, 1 C at 1.35 Å and 1 N at 1.38 Å (C–C–N 107°)", "C3": "3 H at 1.09 Å and 1 N at 1.45 Å", "H1, H2 and H3": "1 C at 1.08 to 1.09 Å", "N": "3 C (1 at 1.36, 1 at 1.38 and 1 at 1.45 Å)", "S": "1 C at 1.68 Å"}, "lowest_mixture_of_other_formulas": [{"formula": "(NH4)2S", "space_group": "Fm-3m", "share_of_atoms": 0.688, "formation_energy_eV_per_atom": -0.377, "structure_is_from": "OQMD"}, {"formula": "C", "share_of_atoms": 0.312}], "energy_above_that_mixture_meV_per_atom": 170}, "measured": ["Measured at 296 K: a = 8.468 Å, b = 11.200 Å and c = 6.822 Å (Tomlin et al., Acta Crystallographica C, 1997; COD 2006389). The relaxed volume is 6.8% smaller. In the measured cell, the relaxed fractional coordinates put every atom but H within 0.17 Å of its measured place, and every H within 0.39 Å. A measured place of H is often rough, above all where it was found with X-rays, which hardly see H and put it too near the atom that it is bonded to.", "Measured: volume 10.11 Å³/atom (296 K, diffraction)."], "structure": {"cell": {"a": 8.393, "b": 10.968, "c": 6.549}, "sites": [["C", "4c", 0, 0.1231, 0.25], ["C", "8g", 0.0807, 0.9277, 0.25], ["C", "8g", 0.2074, 0.5891, 0.25], ["H", "8g", 0.1323, 0.5083, 0.25], ["H", "8g", 0.1665, 0.8546, 0.25], ["H", "16h", 0.1825, 0.3564, 0.6138], ["N", "8g", 0.1289, 0.0481, 0.25], ["S", "4c", 0, 0.2767, 0.25]], "relaxed_in": "r²SCAN+rVV10", "before_relaxation": {"source": "a measured one from the Crystallography Open Database", "space_group": "Cmcm", "cell": {"a": 8.468, "b": 11.2, "c": 6.822}, "sites": [["C", "4c", 0, 0.1338, 0.25], ["C", "8g", 0.0785, 0.9422, 0.25], ["C", "8g", 0.2097, 0.6007, 0.25], ["H", "8g", 0.1438, 0.5417, 0.25], ["H", "8g", 0.1681, 0.8762, 0.25], ["H", "16h", 0.1931, 0.3542, 0.6252], ["N", "8g", 0.1263, 0.0609, 0.25], ["S", "4c", 0, 0.284, 0.25]]}}, "notes_on_the_results": {"notes": ["DFT reaches this structure both by itself and after a learned potential has taken the relaxation's first steps. No distortion of lower symmetry was looked for, except any that an order of spins or orbitals brings, so the crystal may be unstable against one.", "Its volume ends 7% smaller than in the measured structure from which it began. The calculation leaves out thermal and zero-point expansion.", "The strongest bonds, judged by their lengths, form separate C₅H₈N₂S groups, and the shortest contact between those is H–H at 2.22 Å. Between atoms other than H it is C–N at 3.31 Å.", "The relaxed crystal is itself among the listed phases, and the Materials Project or the COD lists a sample in its space group.", "No moments survive from a start with parallel spins.", "The band gap is direct, at the zone-boundary point k = (0, 1, 0). Here k is in the reciprocal axes of the conventional cell."]}, "run_times": {"relaxation_and_ground_state": ["The learned potential PET-MAD, first guess at the structure, which DFT may not use (32 atoms): 24 s on 4 vCPUs (AMD EPYC).", "r²SCAN+rVV10 single point, 2 runs (32 atoms, 36 k-points, spin-polarised): 7 to 8 s each on 16 vCPUs (AMD EPYC).", "r²SCAN+rVV10 relaxation, 4 runs (32 atoms): from 8 s (144 k-points, 2 steps) to 13 s (36 k-points, 12 steps) on 16 vCPUs (AMD EPYC), summing to 43 s.", "r²SCAN+rVV10 single point with band energies (32 atoms, 36 k-points, bands at 55 k-points): 9 s on 16 vCPUs (AMD EPYC).", "r²SCAN+rVV10 single point with band energies (32 atoms, 36 k-points, bands at 4 k-points): 11 s on 4 vCPUs (AMD EPYC).", "Together these used 20 vCPU-minutes."]}}